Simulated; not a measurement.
{"formula": "PbUO4", "space_group": "C2/c", "property": "electric field gradients and quadrupole couplings", "method": {"name": "r²SCAN", "program": "dft", "known_error": "In our tests on 74 crystals, 83 quadrupole couplings of various elements lay typically 10% from the measured ones, and within 25% four times in five, though small ones can be far off."}, "notes": ["The gradients are for atoms at rest. Vzz is the tensor's principal value of largest size. A coupling is the size of eQVzz/h, for the isotope's tabulated quadrupole moment Q (Stone, IAEA, INDC(NDS)-0833, 2021). A site's number counts its element's sites in the structure's order. The gradients are calculated with harder PAW data than usual, which can change the gradients at elements other than U by about a tenth.", "Spin–orbit coupling is left out, which can move the gradients at and beside Pb and U. In our tests it moved some heavy elements' by next to nothing, and Bi's in Bi₂Se₃ by over half.", "The remaining notes are on the crystal's structure and ground state.", "Where empty 5f levels set the gap, that in r²SCAN can be far narrower than a hybrid functional's, and we haven't tested it against measurement.", "With spin–orbit coupling a gap in r²SCAN is usually too narrow, so it needn't be nearer the real one than the gap without."], "caution": "Some of these results are doubtful; see the notes after them.", "structure": {"cell": {"a": 12.541, "b": 5.339, "c": 5.986, "beta": 104.33}, "sites": [["Pb", "4e", 0, 0.2322, 0.25], ["U", "4c", 0.25, 0.25, 0], ["O", "8f", 0.1033, 0.0868, 0.9599], ["O", "8f", 0.192, 0.5197, 0.1824]], "relaxed_in": "r²SCAN", "starting_structure": "a guess, made by putting other elements into another crystal's structure, and relaxing or resizing it with learned potentials"}, "values": {"sites": {"Pb": {"Vzz_1e21_V_per_m2": -27.9, "asymmetry": 0.29}, "U": {"Vzz_1e21_V_per_m2": 21.8, "asymmetry": 0.19, "Vzz_axis": "at 41° to its shortest bond (to O)"}, "O1": {"Vzz_1e21_V_per_m2": 2.86, "asymmetry": 0.8, "isotope": "17O", "quadrupole_coupling_size_MHz": 1.77, "highest_NQR_line_MHz": 0.483}, "O2": {"Vzz_1e21_V_per_m2": 2.06, "asymmetry": 0.42, "isotope": "17O", "quadrupole_coupling_size_MHz": 1.27, "highest_NQR_line_MHz": 0.37}}}, "ground_state": {"method": "r²SCAN", "program": "dft", "energy_above_hull_meV_per_atom": 0, "magnetic_order": "none"}, "notes_on_the_results": {"notes": ["Where the asymmetry is near 1, Vzz's sign and axis say little."]}, "run_times": {"this_property": ["r²SCAN single point with electric field gradients (12 atoms, 243 k-points, 800 eV cutoff): 3.2 min on 4 vCPUs (Intel Xeon)."]}}